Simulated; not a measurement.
{"formula": "Pr2Cu2Cd", "space_group": "C2/m", "property": "Bader charges", "method": {"name": "r²SCAN, with Bader's analysis of the density", "program": "our DFT code", "known_error": "In our tests on ten compounds of lanthanides with 4f in the core, our DFT code's charge on the lanthanide was 0.03 to 0.08 e higher than VASP's, and no other element's differed by more."}, "notes": ["A Bader charge is not an oxidation state: in a salt it's usually smaller, and in an alloy it also counts how the atoms share the space.", "Our own script averages the atoms' charges, and gives any maximum of the density on a bond between two like atoms of a non-metal or metalloid to those atoms.", "Electrons between the atoms, as in an electride, count as an atom's unless the density has a maximum there.", "The remaining notes are on the crystal's structure and ground state.", "Pr is calculated as trivalent, with its 4f electrons held in the core, so their moment and levels are left out. Its PAW file is pslibrary's, regenerated with an added f projector that was set by agreement with VASP."], "values": {"mean_charges_e": {"Pr": 1.32, "Cu": -0.86, "Cd": -0.92}, "mean_basin_volumes_Å3": {"Pr": 23.0, "Cu": 19.9, "Cd": 31.4}}, "structure": {"cell": {"a": 8.503, "b": 7.556, "c": 7.602, "beta": 106.26}, "sites": [["Pr", "4i", 0.1804, 0, 0.7346], ["Pr", "4i", 0.3121, 0, 0.2629], ["Cu", "8j", 0.1019, 0.2544, 0.4076], ["Cd", "4g", 0, 0.2586, 0]], "relaxed_in": "r²SCAN", "starting_structure": "a calculated one from the Materials Project"}, "ground_state": {"method": "r²SCAN", "program": "our DFT code", "energy_above_hull_meV_per_atom": 3, "magnetic_order_without_4f_moments": "none"}, "run_times": {"this_property": ["Our DFT code, r²SCAN single point with Bader charges (10 atoms, 405 k-points): 29 s on 16 vCPUs (AMD EPYC)."]}}